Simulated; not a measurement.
{"series": "A molecule breaks one of its bonds on a bare surface (the surface: bare rutile TiO₂(110))", "what_changes": "the etchant", "about": "These values are gathered from the members' own records, and the series may have further members that aren't given here. A pair of members is compared in the methods that have both. The methods disagree on it if two put it in opposite orders, each by more than any stated margin, and it's otherwise too close to tell if one is within that margin. Signs are counted likewise. A percentage is null where the mean size is within the margin. Agreement between methods doesn't show that they're right.", "quantities": [{"quantity": "the barrier from the lowest earlier minimum on the surface to the saddle, in eV"}, {"quantity": "the largest rise on the whole way from the reactants to the products, any desorption included, in eV"}, {"quantity": "the saddle's energy from the gas, in eV"}, {"quantity": "the adsorption energy, in eV", "methods_and_checks": ["Plane-wave PAW DFT on slabs in the DFT code, with no zero-point terms. A learned potential proposed the structures, r²SCAN+rVV10 converged them, and any other method is a single point on those. This sort of step hasn't been checked against measurements. Where 17 saddles from the same search were set against experiments, mostly for small molecules on silicon and metals, r²SCAN+rVV10's energy from the gas was off by 0.38 eV on average (70% of their mean size), and too low in 16. RPBE has no dispersion term, so can put a state that dispersion binds, as it does a large adsorbed molecule, far too high. The methods' agreement is therefore also counted without it."], "members": [{"member": "Br₂", "note": "Its own record lists a doubt.", "r²SCAN+rVV10": -0.69, "HSE06-D3(BJ)": -0.8, "rev-vdW-DF2": -0.56, "RPBE": 0.26, "ωB97M-V": -0.7}, {"member": "CCl₄", "note": "Its own record lists a doubt.", "r²SCAN+rVV10": -0.73, "HSE06-D3(BJ)": -0.82, "rev-vdW-DF2": -0.58, "RPBE": 0.45}, {"member": "CF₃I", "note": "Its own record lists a doubt.", "r²SCAN+rVV10": -0.64, "HSE06-D3(BJ)": -0.74, "rev-vdW-DF2": -0.51, "RPBE": 0.18}, {"member": "CF₄", "note": "Its own record lists a doubt.", "r²SCAN+rVV10": -0.43, "HSE06-D3(BJ)": -0.3, "rev-vdW-DF2": -0.27, "RPBE": 0.29}, {"member": "CHF₃", "note": "Its own record lists a doubt.", "r²SCAN+rVV10": -0.67, "HSE06-D3(BJ)": -0.51, "rev-vdW-DF2": -0.47, "RPBE": 0.21, "ωB97M-V": -0.66}, {"member": "CH₂F₂", "note": "Its own record lists a doubt.", "r²SCAN+rVV10": -0.82, "HSE06-D3(BJ)": -0.65, "rev-vdW-DF2": -0.61, "RPBE": 0.14, "ωB97M-V": -0.81}, {"member": "CH₃Cl", "note": "Its own record lists a doubt.", "r²SCAN+rVV10": -0.71, "HSE06-D3(BJ)": -0.74, "rev-vdW-DF2": -0.6, "RPBE": 0.05, "ωB97M-V": -0.71}, {"member": "CH₃F", "note": "Its own record lists a doubt.", "r²SCAN+rVV10": -0.77, "HSE06-D3(BJ)": -0.67, "rev-vdW-DF2": -0.62, "RPBE": -0.03, "ωB97M-V": -0.77}, {"member": "COF₂", "note": "Its own record lists a doubt.", "r²SCAN+rVV10": -0.75, "HSE06-D3(BJ)": -0.66, "rev-vdW-DF2": -0.57, "RPBE": 0.03, "ωB97M-V": -0.74}, {"member": "ClF₃", "note": "Its own record lists a doubt.", "r²SCAN+rVV10": -0.92, "HSE06-D3(BJ)": -0.71, "rev-vdW-DF2": -0.75, "RPBE": 0.1, "ωB97M-V": -0.74}, {"member": "Cl₂", "note": "Its own record lists a doubt.", "r²SCAN+rVV10": -0.58, "HSE06-D3(BJ)": -0.6, "rev-vdW-DF2": -0.47, "RPBE": 0.25, "ωB97M-V": -0.59}, {"member": "F₂", "note": "Its own record lists a doubt.", "r²SCAN+rVV10": -0.31, "HSE06-D3(BJ)": -0.14, "rev-vdW-DF2": -0.21, "RPBE": 0.14}, {"member": "NF₃", "note": "Its own record lists a doubt.", "r²SCAN+rVV10": -0.5, "HSE06-D3(BJ)": -0.39, "rev-vdW-DF2": -0.33, "RPBE": 0.27, "ωB97M-V": -0.49}, {"member": "PF₃", "note": "Its own record lists a doubt.", "r²SCAN+rVV10": -0.66, "HSE06-D3(BJ)": -0.61, "rev-vdW-DF2": -0.48, "RPBE": 0.28, "ωB97M-V": -0.68}, {"member": "SF₄", "note": "Its own record lists a doubt.", "r²SCAN+rVV10": -0.9, "HSE06-D3(BJ)": -0.78, "rev-vdW-DF2": -0.7, "RPBE": 0.18, "ωB97M-V": -0.89}, {"member": "SF₆", "note": "Its own record lists a doubt. One of its states has partly filled levels, and so no true spin state.", "r²SCAN+rVV10": -0.49, "HSE06-D3(BJ)": -0.43, "rev-vdW-DF2": -0.31, "RPBE": 0.35}, {"member": "SOCl₂", "note": "Its own record lists a doubt.", "r²SCAN+rVV10": -1.04, "HSE06-D3(BJ)": -1.1, "rev-vdW-DF2": -0.84, "RPBE": 0.28, "ωB97M-V": -1.1}], "agreement": {"margin": 0.03, "all methods but RPBE": {"on_each_member's_sign": {"agree": 17, "disagree": 0}, "on_each_pair's_order": {"agree": 98, "disagree": 18, "too_close_to_tell": 20}}, "all methods": {"on_each_member's_sign": {"agree": 0, "disagree": 15, "too_close_to_tell": 2}, "on_each_pair's_order": {"agree": 51, "disagree": 61, "too_close_to_tell": 24}}, "HSE06-D3(BJ) against r²SCAN+rVV10": {"on_each_member's_sign": {"agree": 17, "disagree": 0}, "on_each_pair's_order": {"agree": 102, "disagree": 15, "too_close_to_tell": 19}, "mean_difference": 0.0565, "mean_absolute_difference_as_percent_of_the_mean_size": 15.3, "mean_absolute_difference_in_changes_between_members_as_percent_of_their_mean_size": 57.1}, "rev-vdW-DF2 against r²SCAN+rVV10": {"on_each_member's_sign": {"agree": 17, "disagree": 0}, "on_each_pair's_order": {"agree": 116, "disagree": 0, "too_close_to_tell": 20}, "mean_difference": 0.161, "mean_absolute_difference_as_percent_of_the_mean_size": 23.5, "mean_absolute_difference_in_changes_between_members_as_percent_of_their_mean_size": 18.9}, "ωB97M-V against r²SCAN+rVV10": {"on_each_member's_sign": {"agree": 12, "disagree": 0}, "on_each_pair's_order": {"agree": 54, "disagree": 1, "too_close_to_tell": 11}, "mean_difference": 0.0108, "mean_absolute_difference_as_percent_of_the_mean_size": 3.7, "mean_absolute_difference_in_changes_between_members_as_percent_of_their_mean_size": 27.2}, "RPBE against r²SCAN+rVV10": {"on_each_member's_sign": {"agree": 0, "disagree": 15, "too_close_to_tell": 2}, "on_each_pair's_order": {"agree": 69, "disagree": 39, "too_close_to_tell": 28}, "mean_difference": 0.885, "mean_absolute_difference_as_percent_of_the_mean_size": 129.5, "mean_absolute_difference_in_changes_between_members_as_percent_of_their_mean_size": 103.3}}}, {"quantity": "the reaction energy, in eV", "methods_and_checks": ["Plane-wave PAW DFT on slabs in the DFT code, with no zero-point terms. A learned potential proposed the structures, r²SCAN+rVV10 converged them, and any other method is a single point on those. This sort of step hasn't been checked against measurements. Where 17 saddles from the same search were set against experiments, mostly for small molecules on silicon and metals, r²SCAN+rVV10's energy from the gas was off by 0.38 eV on average (70% of their mean size), and too low in 16. RPBE has no dispersion term, so can put a state that dispersion binds, as it does a large adsorbed molecule, far too high. The methods' agreement is therefore also counted without it. A member's note names its product. In a plain one just one of the gas's bonds has parted, no halogen has taken the site of one of the surface's anions, and no two of those have bonded. A product that has reacted further can lie far lower, and so doesn't compare with plain ones."], "members": [{"member": "Br₂", "note": "Its own record lists a doubt. Its path ends as Br (on 1 O) + Br (on 1 Ti).", "r²SCAN+rVV10": -0.39, "HSE06-D3(BJ)": -0.49, "rev-vdW-DF2": -0.21, "RPBE": 0.69, "ωB97M-V": -0.38}, {"member": "CCl₄", "note": "Its own record lists a doubt. The value isn't for a plain product, since two of the gas's bonds have parted. Its path ends as CCl₂ (on 1 O) + 2 Cl (each on 1 Ti). The lowest product found with just one bond parted gives -0.82 eV in r²SCAN+rVV10, but has a poor site or pose, and from a better one its fragments parted further as DFT relaxed them.", "r²SCAN+rVV10": -2.73, "HSE06-D3(BJ)": -2.81, "rev-vdW-DF2": -2.4, "RPBE": -1.25}, {"member": "CF₃I", "note": "Its own record lists a doubt. Its path ends as CF₃ (on 1 O and 1 Ti) + I (on 1 Ti).", "r²SCAN+rVV10": -2.05, "HSE06-D3(BJ)": -2.12, "rev-vdW-DF2": -1.69, "RPBE": -0.57}, {"member": "CF₄", "note": "Its own record lists a doubt. Its path ends as CF₃ (on 1 O and 1 Ti) + F (on 1 Ti).", "r²SCAN+rVV10": -1.8, "HSE06-D3(BJ)": -1.61, "rev-vdW-DF2": -1.56, "RPBE": -0.67}, {"member": "CHF₃", "note": "Its own record lists a doubt. It ends as CHF₂ (on 1 O and 1 Ti) + F (on 1 Ti).", "r²SCAN+rVV10": -1.88, "HSE06-D3(BJ)": -1.68, "rev-vdW-DF2": -1.64, "RPBE": -0.74, "ωB97M-V": -1.89}, {"member": "CH₂F₂", "note": "Its own record lists a doubt. Its path ends as CH₂F (on 1 O and 1 Ti) + F (on 1 Ti).", "r²SCAN+rVV10": -2.02, "HSE06-D3(BJ)": -1.85, "rev-vdW-DF2": -1.77, "RPBE": -0.87, "ωB97M-V": -2.04}, {"member": "CH₃Cl", "note": "Its own record lists a doubt. Its path ends as CH₃ (on 1 O) + Cl (on 1 Ti).", "r²SCAN+rVV10": -1.37, "HSE06-D3(BJ)": -1.43, "rev-vdW-DF2": -1.2, "RPBE": -0.37, "ωB97M-V": -1.39}, {"member": "CH₃F", "note": "Its own record lists a doubt. Its path ends as CH₃ (on 1 O) + F (on 1 Ti).", "r²SCAN+rVV10": -1.83, "HSE06-D3(BJ)": -1.8, "rev-vdW-DF2": -1.64, "RPBE": -0.96, "ωB97M-V": -1.88}, {"member": "COF₂", "note": "Its own record lists a doubt. Its path ends as COF (on 1 O) + F (on 1 Ti). It's to the lowest product found, which is at another bond or site than the path. The path's own is -1.85 eV in r²SCAN+rVV10. The lowest product found with no other bond of the gas parted is COF (on 1 O and 1 Ti) + F (on 1 Ti).", "r²SCAN+rVV10": -2.49, "HSE06-D3(BJ)": -2.39, "rev-vdW-DF2": -2.21, "RPBE": -1.34, "ωB97M-V": -2.52}, {"member": "ClF₃", "note": "Its own record lists a doubt. Its path ends as ClF₂ (on 1 O) + F (on 1 Ti). It's to the lowest product found, which is at another bond or site than the path. The path's own is -1.84 eV in r²SCAN+rVV10. The lowest product also has O86–Ti98 parted, which its energy includes. The lowest product found with no other bond of the gas parted is ClF₂ (on 1 O and 1 Ti) + F (on 1 Ti).", "r²SCAN+rVV10": -2.0, "HSE06-D3(BJ)": -1.82, "rev-vdW-DF2": -1.77, "RPBE": -1.07, "ωB97M-V": -2.02}, {"member": "Cl₂", "note": "Its own record lists a doubt. Its path ends as Cl (on 1 O) + Cl (on 1 Ti).", "r²SCAN+rVV10": -0.74, "HSE06-D3(BJ)": -0.76, "rev-vdW-DF2": -0.56, "RPBE": 0.22, "ωB97M-V": -0.71}, {"member": "F₂", "note": "Its own record lists a doubt. Its path ends as F (on 1 O) + F (on 1 Ti). It's to the lowest product found, which is at another bond or site than the path. The lowest product found is 2 F (each on 1 Ti). The product's fragments have taken electrons from the slab's valence band, which all but closes its gap. Semilocal DFT tends to spread such holes out, and so probably puts this product too low. ", "r²SCAN+rVV10": -3.05, "HSE06-D3(BJ)": -1.39, "rev-vdW-DF2": -3.19, "RPBE": -2.59}, {"member": "NF₃", "note": "Its own record lists a doubt. Its path ends as 2 F (each on 1 Ti) + NF (on 1 O), with the surface's Ti108–O121 parted. That has reacted further, for -3.83 eV in r²SCAN+rVV10, and the value is to the lowest product found that hasn't. The lowest product found with no other bond of the gas parted is F (on 1 Ti) + NF₂ (on 1 O).", "r²SCAN+rVV10": -2.04, "HSE06-D3(BJ)": -1.9, "rev-vdW-DF2": -1.8, "RPBE": -1.03, "ωB97M-V": -2.06}, {"member": "PF₃", "note": "Its own record lists a doubt. Its path ends as F (on 1 Ti) + PF₂ (on 1 O and 1 Ti).", "r²SCAN+rVV10": -1.72, "HSE06-D3(BJ)": -1.7, "rev-vdW-DF2": -1.46, "RPBE": -0.54, "ωB97M-V": -1.77}, {"member": "SF₄", "note": "Its own record lists a doubt. Its path ends as F (on 1 Ti) + SF₃ (on 1 O). It's to the lowest product found, which is at another bond or site than the path. The lowest product found with no other bond of the gas parted is F (on 1 Ti) + SF₃ (on 1 O and 1 Ti).", "r²SCAN+rVV10": -1.81, "HSE06-D3(BJ)": -1.67, "rev-vdW-DF2": -1.55, "RPBE": -0.51, "ωB97M-V": -1.8}, {"member": "SF₆", "note": "Its own record lists a doubt. One of its states has partly filled levels, and so no true spin state. Its path ends as F (on 1 Ti) + SF₅ (on 1 O).", "r²SCAN+rVV10": -1.64, "HSE06-D3(BJ)": -1.62, "rev-vdW-DF2": -1.39, "RPBE": -0.44}, {"member": "SOCl₂", "note": "Its own record lists a doubt. Its path ends as Cl (on 1 Ti) + SOCl (on 1 O and 1 Ti). It's to the lowest product found, which is at another bond or site than the path. The path's own is -2.12 eV in r²SCAN+rVV10. The lowest product found with no other bond of the gas parted is another form of Cl (on 1 Ti) + SOCl (on 1 O and 1 Ti).", "r²SCAN+rVV10": -2.24, "HSE06-D3(BJ)": -2.39, "rev-vdW-DF2": -1.9, "RPBE": -0.7, "ωB97M-V": -2.36}], "agreement": {"margin": 0.03, "all methods but RPBE": {"on_each_member's_sign": {"agree": 17, "disagree": 0}, "on_each_pair's_order": {"agree": 105, "disagree": 19, "too_close_to_tell": 12}}, "all methods": {"on_each_member's_sign": {"agree": 15, "disagree": 2}, "on_each_pair's_order": {"agree": 93, "disagree": 31, "too_close_to_tell": 12}}, "HSE06-D3(BJ) against r²SCAN+rVV10": {"on_each_member's_sign": {"agree": 17, "disagree": 0}, "on_each_pair's_order": {"agree": 107, "disagree": 16, "too_close_to_tell": 13}, "mean_difference": 0.139, "mean_absolute_difference_as_percent_of_the_mean_size": 10.5, "mean_absolute_difference_in_changes_between_members_as_percent_of_their_mean_size": 44.5}, "rev-vdW-DF2 against r²SCAN+rVV10": {"on_each_member's_sign": {"agree": 17, "disagree": 0}, "on_each_pair's_order": {"agree": 126, "disagree": 1, "too_close_to_tell": 9}, "mean_difference": 0.227, "mean_absolute_difference_as_percent_of_the_mean_size": 13.0, "mean_absolute_difference_in_changes_between_members_as_percent_of_their_mean_size": 14.7}, "ωB97M-V against r²SCAN+rVV10": {"on_each_member's_sign": {"agree": 12, "disagree": 0}, "on_each_pair's_order": {"agree": 61, "disagree": 0, "too_close_to_tell": 5}, "mean_difference": -0.0242, "mean_absolute_difference_as_percent_of_the_mean_size": 1.9, "mean_absolute_difference_in_changes_between_members_as_percent_of_their_mean_size": 6.2}, "RPBE against r²SCAN+rVV10": {"on_each_member's_sign": {"agree": 15, "disagree": 2}, "on_each_pair's_order": {"agree": 113, "disagree": 13, "too_close_to_tell": 10}, "mean_difference": 1.12, "mean_absolute_difference_as_percent_of_the_mean_size": 59.9, "mean_absolute_difference_in_changes_between_members_as_percent_of_their_mean_size": 40.7}}}]}